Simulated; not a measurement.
{"formula": "Hg3SiS2F6", "space_group": "P-3m1", "property": "large polarons", "method": {"name": "r²SCAN+rVV10, by Fröhlich's model and Feynman's solution of it, from the band masses, the Born charges and the vibrations at Γ, with the response to a field in r²SCAN", "program": "dft", "known_error": "In our tests on six simple semiconductors and halides, the electrons' coupling lay within 20% of the value that follows from measurements in five (listed by Devreese, arXiv:cond-mat/0004497) and was half of it in CuCl (whose measured phonon we took from memory), and holes, edges of d or f bands and compounds of Pb, Bi or Po weren't tested."}, "notes": ["Spin–orbit coupling is left out. Where an edge is made of the levels of Hg, other than s levels, it can change that carrier's mass severalfold, and the other values change with the mass.", "Masses are in electron masses, at the polar phonons' energy from each band edge, and α is the Fröhlich coupling. The model leaves out short-range forces, which can trap a carrier whatever its α.", "The remaining notes are on the crystal's structure and ground state.", "The gap of a halide in r²SCAN+rVV10 is typically 25 to 35% too narrow, by our tests."], "caution": "Some of these results are doubtful; see the notes after them.", "values": {"electron_frohlich_coupling": null, "electron_polaron_binding_meV": null, "electron_polaron_mass_m_e": null, "hole_frohlich_coupling": null, "hole_polaron_binding_meV": null, "hole_polaron_mass_m_e": null, "mean_longitudinal_polar_phonon_meV": null}, "structure": {"cell": {"a": 7.291, "c": 4.421}, "sites": [["Hg", "3e", 0.5, 0, 0], ["Si", "1b", 0, 0, 0.5], ["S", "2d", "1/3", "2/3", 0.241], ["F", "6i", 0.1104, 0.8896, 0.282]], "relaxed_in": "r²SCAN+rVV10", "starting_structure": "a calculated one from the Materials Project"}, "ground_state": {"method": "r²SCAN+rVV10", "program": "dft", "energy_above_hull_meV_per_atom": 53, "magnetic_order": "none"}, "notes_on_the_results": {"notes": ["A vibration at Γ is imaginary, at 33i cm⁻¹, so the crystal would distort. That vibration's kinetic energy is 100% F.", "ε∞ is 3.81. What follows is for the undistorted crystal, and leaves out any vibration that stays imaginary with the long wave's own field. By the others, 1/ε∞ − 1/ε₀, as a mean over directions, is 0.240. The longitudinal polar modes that screen most lie between 2 and 94 meV. One mean stands for them only roughly. Of all this, only ε∞ counts as a value.", "Electrons, at Γ: the conductivity mass is 0.72, and α uses ⟨√m⟩² = 0.73. Summed over the polar modes, α is 8.44, and with a mean phonon of 12 meV the length √(ħ/2mω) is 20.9 Å. The polaron is bound by 124 meV, and its mass is 31. The polaron's binding and mass are unsure, since so strongly coupled a carrier may well trap itself and hop, which a large polaron's model doesn't describe. None of these numbers for the electrons counts as a value, since the crystal would distort.", "Holes, at L: the conductivity mass is 3.4, and α uses ⟨√m⟩² = 4.5. Summed over the polar modes, α is 21.72, and with a mean phonon of 12 meV the length √(ħ/2mω) is 8.5 Å. The polaron is bound by 625 meV, and its mass is 56000. With the band's anisotropy, the coupling is taken to add to the polaron's mass as α = 30.40 would in a round band. By direction and band, the masses run from about 1.6 to 25 or more, so one mass stands for them only roughly. The polaron's binding and mass are unsure, since so strongly coupled a carrier may well trap itself and hop, which a large polaron's model doesn't describe. None of these numbers for the holes counts as a value, since the crystal would distort.", "The remaining notes are on the crystal's structure and ground state.", "The crystal lies 53 meV per atom above another structure of this formula, one from Alexandria in space group C2/m."]}, "run_times": {"this_property": ["r²SCAN+rVV10 finite-difference Γ-point phonons with their ground state (12 atoms, 60 k-points): 39 s on 16 vCPUs (AMD EPYC).", "r²SCAN DFPT permittivity and Born charges with their ground state (12 atoms, 60 k-points, further k-points of its own for the field's response): 15 s on 16 vCPUs (AMD EPYC).", "r²SCAN+rVV10 single point with band energies, 2 runs (12 atoms, 60 k-points): 6 s (bands at 56 k-points) and 8 s (bands at 98 k-points) on 16 vCPUs (AMD EPYC).", "Together these used 18 vCPU-minutes."]}}